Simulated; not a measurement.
{"formula": "CdSc2S4", "space_group": "Fd-3m", "property": "the gap and the moments in a hybrid functional", "method": {"name": "a hybrid functional, starting from the crystal as relaxed in r²SCAN", "program": "dft", "settings": {"hybrid": "B3LYP"}, "run_in": "B3LYP", "as_run": ["The DFT code calculated the crystal as relaxed in r²SCAN, with no atom moved, in B3LYP, which has 20% exact exchange at every range, with parameters fitted to molecules."], "in_general": "Bands and any moments are made self-consistent in the hybrid from the ground state's magnetic order, with atoms held and without spin–orbit coupling. The less a crystal screens, the more exact exchange it needs. In our tests against 125 nonmagnetic solids' measured gaps, HSE06 was mostly nearer where PBE0 gave under 5 eV, which averaged 0.5 too wide. PBE0 was nearer above. Beyond 6.5 eV both fell short. The DFT code gives the levels and the moments, and our own scripts find the band edges among them."}, "notes": ["The DFT code calculated the crystal as relaxed in r²SCAN, with no atom moved, in B3LYP, which has 20% exact exchange at every range, with parameters fitted to molecules."], "values": {"band_gap_by_B3LYP_in_eV": 2.32}, "structure": {"origin_choice": 2, "cell": {"a": 10.774}, "sites": [["Cd", "8a", 0.125, 0.125, 0.125], ["Sc", "16d", 0.5, 0.5, 0.5], ["S", "32e", 0.2603, 0.2603, 0.2603]], "relaxed_in": "r²SCAN", "starting_structure": "a calculated one from the Materials Project"}, "notes_on_the_results": {"notes": ["Band gap (B3LYP): 2.32 eV, direct, at Γ. r²SCAN's own gap is 1.36 eV, and direct."]}, "run_times": {"this_calculation": ["B3LYP single point (14 atoms, 4×4×4 k-mesh): 24 s on 16 vCPUs (Intel Xeon)."]}}